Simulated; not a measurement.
{"formula": "TiIrGa", "space_group": "P-62m", "property": "Bader charges", "method": {"name": "r²SCAN, with Bader's analysis of the density", "program": "our DFT code", "known_error": "In our tests on over 100 crystals, our DFT code's and VASP's mean charges of an element differed by 0.01 e in the median, and by about 0.3 e at most, in perchlorates, where our DFT code's match a calculation with all the electrons."}, "notes": ["Sites are numbered by element in the order of the structure's list, and are given only where an element's atoms differ by 0.05 e or more.", "A Bader charge is not an oxidation state: in a salt it's usually smaller, and in an alloy it also counts how the atoms share the space.", "Our own script averages the atoms' charges, and gives any maximum of the density on a bond between two like atoms of a non-metal or metalloid to those atoms.", "Electrons between the atoms, as in an electride, count as an atom's unless the density has a maximum there.", "The values leave out spin–orbit coupling."], "structure": {"cell": {"a": 7.228, "c": 2.981}, "sites": [["Ti", "3f", 0.38, 0, 0], ["Ir", "1a", 0, 0, 0], ["Ir", "2d", "1/3", "2/3", 0.5], ["Ga", "3g", 0.7114, 0, 0.5]], "relaxed_in": "r²SCAN", "starting_structure": "a calculated one from the Alexandria database"}, "values": {"mean_charges_e": {"Ti": 1.5, "Ir": -1.7, "Ga": 0.2}, "charges_of_unlike_sites_e": {"Ir1": -1.51, "Ir2": -1.79}, "mean_basin_volumes_Å3": {"Ti": 9.7, "Ir": 21.9, "Ga": 13.4}}, "ground_state": {"method": "r²SCAN", "program": "our DFT code", "energy_above_hull_meV_per_atom": 0, "magnetic_order": "none"}, "run_times": {"this_property": ["Our DFT code, r²SCAN single point with Bader charges (9 atoms, 833 k-points): 31 s on 4 vCPUs (AMD EPYC)."]}}